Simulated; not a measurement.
{"formula": "Bi2Mo2O9", "space_group": "P2_1/c", "property": "the optical frequencies, with the atoms that move in each", "method": {"name": "lattice dynamics at Γ, starting from the crystal as relaxed in HSE06", "program": "our DFT code", "run_in": "HSE06", "as_run": ["Our DFT code calculated the vibrations at Γ by perturbation theory in HSE06, for the relaxed crystal. The force constants come from a coarser k-mesh than usual, and are corrected by the change that r²SCAN shows between the two."], "in_general": "The harmonic frequencies at the zone centre of the primitive cell are calculated in the ground state's own method and magnetic order, for a metal or an insulator. They leave out the longitudinal shift, anharmonicity and the rest of the zone, so they can't show that a crystal is stable. Against 15 or more crystals' measurements, r²SCAN's and HSE06's highest frequency was typically 2 or 3% off, more if soft. Our DFT code gives the force constants, or VASP the forces on displaced atoms, from which our own scripts take them. The scripts impose the crystal's symmetry and the acoustic sum rule, and find the modes."}, "notes": ["Our DFT code calculated the vibrations at Γ by perturbation theory in HSE06, for the relaxed crystal. The force constants come from a coarser k-mesh than usual, and are corrected by the change that r²SCAN shows between the two."], "values": {"lowest_optical_vibration_at_Γ_in_cm⁻¹": 30, "highest_vibration_at_Γ_without_the_longitudinal_shift_in_cm⁻¹": 970}, "structure": {"cell": {"a": 11.959, "b": 10.875, "c": 16.977, "beta": 134.64}, "sites": [["Bi", "4e", 0.0029, 0.1248, 0.2419], ["Bi", "4e", 0.3413, 0.6166, 0.2525], ["Bi", "4e", 0.3431, 0.6252, 0.6071], ["Bi", "4e", 0.3637, 0.1192, 0.5998], ["Mo", "4e", 0.0048, 0.6268, 0.9219], ["Mo", "4e", 0.0125, 0.6273, 0.5927], ["Mo", "4e", 0.3263, 0.6225, 0.9176], ["Mo", "4e", 0.3376, 0.1319, 0.9231], ["O", "4e", 0.075, 0.2446, 0.6754], ["O", "4e", 0.0764, 0.5093, 0.8974], ["O", "4e", 0.0835, 0.0056, 0.9032], ["O", "4e", 0.0986, 0.7411, 0.6958], ["O", "4e", 0.13, 0.2009, 0.0312], ["O", "4e", 0.1485, 0.06, 0.5992], ["O", "4e", 0.1637, 0.5668, 0.606], ["O", "4e", 0.1708, 0.6844, 0.0582], ["O", "4e", 0.2076, 0.5123, 0.8129], ["O", "4e", 0.215, 0.2534, 0.8954], ["O", "4e", 0.2187, 0.744, 0.9067], ["O", "4e", 0.2294, 0.0107, 0.8285], ["O", "4e", 0.4242, 0.5483, 0.0432], ["O", "4e", 0.4405, 0.0743, 0.0587], ["O", "4e", 0.4542, 0.684, 0.9078], ["O", "4e", 0.4594, 0.1817, 0.9087], ["O", "4e", 0.4628, 0.7359, 0.7543], ["O", "4e", 0.4741, 0.0094, 0.7463]], "relaxed_in": "HSE06", "starting_structure": "a measured one from the Crystallography Open Database"}, "notes_on_the_results": {"notes": ["Optical vibrations at Γ in cm⁻¹, each with the element that has the largest share of its kinetic energy: 30 (86% Bi), 31 (71% Bi), 32 (94% Bi), 34 (87% Bi), 36 (86% Bi), 37 (57% Bi), 38 (67% Bi), 39 (78% Bi), 42 (83% Bi), 42 (75% Bi), 45 (86% Bi), 46 (65% Bi), 46 (55% Bi), 47 (53% Bi), 50 (68% Bi), 53 (43% Mo), 54 (39% Bi), 57 (61% Bi), 58 (79% Bi), 58 (62% Bi), 59 (80% Bi), 60 (45% Bi), 60 (57% Bi), 61 (48% Bi), 62 (74% Bi), 64 (55% Bi), 64 (70% Bi), 64 (62% Bi), 65 (41% Mo), 67 (53% Bi), 67 (55% Bi), 67 (39% Mo), 69 (47% Bi), 70 (72% Bi), 70 (41% Bi), 73 (42% Bi), 73 (67% Bi), 74 (55% Bi), 75 (55% Bi), 75 (45% Mo), 77 (43% Bi), 78 (38% Mo), 78 (35% Bi), 80 (61% Bi), 80 (41% Mo), 83 (47% Bi), 83 (59% Bi), 83 (42% Mo), 83 (38% Bi), 86 (56% Bi), 87 (35% Bi), 87 (63% Bi), 88 (37% Mo), 90 (45% Bi), 91 (35% Bi), 92 (58% Mo), 93 (35% Mo), 94 (44% Mo), 98 (48% Bi), 98 (47% Bi), 99 (45% Mo), 100 (36% O), 101 (38% O), 101 (57% O), 103 (41% O), 105 (49% Mo), 106 (42% Mo), 106 (56% Bi), 110 (46% Bi), 111 (43% Mo), 112 (51% O), 113 (52% O), 114 (47% O), 114 (35% O), 116 (44% Mo), 117 (36% Bi), 119 (42% O), 119 (47% Mo), 119 (47% O), 122 (47% O), 123 (52% O), 124 (39% O), 126 (47% Bi), 127 (41% Mo), 127 (44% O), 132 (53% O), 135 (41% Bi), 138 (43% O), 138 (51% O), 139 (44% O), 140 (54% O), 141 (45% O), 141 (42% O), 142 (65% O), 148 (76% O), 150 (65% O), 150 (63% O), 151 (50% Bi), 158 (64% O), 158 (71% O), 161 (68% O), 164 (68% O), 165 (90% O), 165 (87% O), 167 (71% O), 170 (78% O), 170 (86% O), 172 (80% O), 173 (84% O), 174 (80% O), 175 (82% O), 176 (91% O), 176 (73% O), 180 (88% O), 182 (84% O), 182 (84% O), 184 (83% O), 193 (95% O), 194 (84% O), 195 (82% O), 195 (87% O), 197 (82% O), 199 (90% O), 200 (91% O), 201 (88% O), 202 (93% O), 202 (84% O), 203 (85% O), 206 (88% O), 207 (86% O), 215 (87% O), 216 (78% O), 217 (93% O), 218 (82% O), 220 (87% O), 222 (90% O), 226 (79% O), 228 (94% O), 234 (87% O), 236 (90% O), 241 (90% O), 243 (85% O), 247 (87% O), 254 (89% O), 261 (91% O), 261 (87% O), 264 (89% O), 269 (90% O), 269 (92% O), 272 (87% O), 273 (89% O), 276 (89% O), 278 (89% O), 280 (88% O), 289 (83% O), 289 (90% O), 290 (93% O), 293 (96% O), 294 (92% O), 297 (94% O), 297 (86% O), 298 (94% O), 301 (97% O), 301 (86% O), 301 (90% O), 304 (90% O), 306 (99% O), 309 (97% O), 309 (92% O), 310 (86% O), 312 (93% O), 314 (84% O), 315 (96% O), 320 (95% O), 321 (95% O), 322 (98% O), 323 (94% O), 325 (94% O), 327 (91% O), 331 (96% O), 332 (93% O), 334 (91% O), 335 (97% O), 335 (95% O), 340 (91% O), 340 (96% O), 344 (94% O), 344 (98% O), 345 (97% O), 346 (97% O), 351 (94% O), 351 (97% O), 355 (96% O), 357 (95% O), 358 (96% O), 359 (95% O), 360 (92% O), 362 (92% O), 364 (96% O), 366 (92% O), 367 (91% O), 369 (93% O), 371 (97% O), 372 (96% O), 373 (94% O), 374 (95% O), 374 (96% O), 378 (94% O), 378 (94% O), 381 (93% O), 382 (93% O), 382 (93% O), 384 (93% O), 385 (94% O), 386 (94% O), 387 (96% O), 389 (98% O), 389 (96% O), 391 (92% O), 392 (87% O), 394 (95% O), 394 (92% O), 398 (94% O), 399 (90% O), 401 (92% O), 402 (89% O), 402 (87% O), 403 (91% O), 411 (90% O), 421 (99% O), 422 (98% O), 424 (98% O), 424 (98% O), 438 (98% O), 441 (97% O), 470 (92% O), 473 (92% O), 475 (92% O), 508 (93% O), 509 (94% O), 530 (94% O), 581 (98% O), 584 (98% O), 606 (97% O), 607 (97% O), 711 (77% O), 711 (76% O), 719 (76% O), 722 (78% O), 736 (75% O), 739 (76% O), 748 (75% O), 750 (77% O), 753 (78% O), 755 (78% O), 756 (78% O), 760 (78% O), 762 (78% O), 768 (77% O), 771 (78% O), 771 (77% O), 774 (77% O), 776 (79% O), 777 (79% O), 778 (78% O), 782 (77% O), 785 (77% O), 793 (77% O), 794 (77% O), 795 (76% O), 798 (77% O), 800 (80% O), 803 (77% O), 804 (78% O), 810 (80% O), 815 (79% O), 818 (80% O), 819 (79% O), 821 (79% O), 832 (82% O), 835 (81% O), 836 (80% O), 850 (80% O), 851 (82% O), 856 (81% O), 861 (84% O), 869 (86% O), 877 (85% O), 889 (84% O), 900 (89% O), 911 (90% O), 922 (90% O), 927 (89% O), 931 (98% O), 932 (97% O), 935 (98% O), 936 (96% O), 937 (98% O), 940 (98% O), 940 (93% O), 941 (97% O), 946 (96% O), 948 (95% O), 949 (94% O), 959 (90% O), 965 (92% O), 966 (92% O), 968 (91% O), 970 (89% O). In a polar crystal these are the transverse frequencies.", "Each element's frequency in cm⁻¹, if one of its atoms moved in every primitive cell, all in step, with the other atoms held, as a root mean square over sites and directions: Bi 115, Mo 409 and O 497. The root mean square of all the frequencies at Γ, with the three acoustic ones as zero, is 446 cm⁻¹."]}, "run_times": {"this_calculation": ["Our DFT code, HSE06 DFPT Γ-point phonons with their ground state (104 atoms, 2 k-points): 74 min on 32 vCPUs (AMD EPYC).", "Our DFT code, r²SCAN DFPT Γ-point phonons with their ground state, 2 runs (104 atoms): 12 min (2 k-points) and 51 min (8 k-points) on 16 vCPUs.", "Together these used 56 vCPU-hours."]}}